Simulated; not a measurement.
{"formula": "PrSiP3", "space_group": "Pna2_1", "property": "surface energy and band edges", "of": {"face": "(1 1 0)", "termination": "half a plane of P, with SiP at 0.21 Å, Pr at 0.42 Å, Pr at 1.46 Å, P at 1.64 Å, SiP (out of SiP2) at 2.16 Å and P at 2.44 Å beneath it as cut"}, "method": {"name": "r²SCAN on a slab, with HSE06 for the band edges that are marked so", "program": "our DFT code", "known_error": "In our tests on ten faces, ionisation energies were on average 0.4 eV off in HSE06 and 0.8 in r²SCAN, and up to 1.1 and 1.7 too low (MgO), and seven faces' affinities 0.3 and 0.4 eV off on average, and up to 0.9 and 1.2; the surface energy is untested."}, "notes": ["The cut isn't flat, but goes round some atoms.", "The cut breaks 10.6 Pr–P (3.00 to 3.32 Å) and 2.7 Si–P (2.24 to 2.26 Å) bonds per nm², for the two new faces together.", "The band edges leave out the 4f levels of Pr, which may really lie in the gap and set the ionisation energy or the affinity.", "The slab is bare and stoichiometric. A learned potential (PET-OMat) chose its cut and starting positions, from which r²SCAN relaxed it, with its middle held. A reconstruction may have been missed.", "The remaining notes are on the crystal's structure and ground state.", "Pr is calculated as trivalent, with its 4f electrons held in the core, so their moment and levels are left out. Its PAW file is pslibrary's, regenerated with an added f projector that was set by agreement with VASP."], "caution": "The crystal's structure or ground state is in some doubt; see the notes after the results.", "structure": {"cell": {"a": 5.904, "b": 25.523, "c": 5.738}, "sites": [["Pr", "4a", 0.025, 0.0984, 0], ["Pr", "4a", 0.026, 0.4098, 0.4993], ["Si", "4a", 0.055, 0.7062, 0.4213], ["Si", "4a", 0.1155, 0.2092, 0.4235], ["P", "4a", 0.0187, 0.1281, 0.5025], ["P", "4a", 0.0227, 0.7118, 0.032], ["P", "4a", 0.029, 0.3754, 0.0022], ["P", "4a", 0.0867, 0.2162, 0.0339], ["P", "4a", 0.1836, 0.9977, 0.2979], ["P", "4a", 0.1853, 0.9978, 0.6957]], "relaxed_in": "r²SCAN", "starting_structure": "a calculated one from the Materials Project", "slab": {"atoms": 120, "thickness_A": 17.3, "surface_cell": {"a": 5.74, "b": 26.2, "gamma": 90.0}}}, "values": {"surface_energy_J_per_m2": 0.67, "ionisation_energy_eV": 4.32, "electron_affinity_eV": 3.83, "ionisation_energy_hse06_eV": 4.48, "electron_affinity_hse06_eV": 3.62, "gap_at_face_eV": 0.49, "tensile_surface_stress_averaged_over_directions_N_per_m": 0.2, "outer_atoms_move_out_from_slab_middle_A": {"P": 0.31}}, "ground_state": {"method": "r²SCAN", "program": "our DFT code", "energy_above_hull_meV_per_atom": 0, "magnetic_order_without_4f_moments": "none"}, "notes_on_the_results": {"notes": ["Another cut of this face gives 0.67 J/m².", "The remaining notes are on the crystal's structure and ground state.", "In r²SCAN, a gap as narrow as this crystal's is often half the real one, or less."]}, "run_times": {"this_property": ["The learned potential PET-OMat, first guess at the structure, which DFT may not use (40 atoms): 13 s on 4 vCPUs (AMD EPYC).", "The learned potential PET-OMat, screening and relaxations of candidate slabs, 3 runs (at most 128 atoms): from 1.7 min (1 face) to 7.1 min (12 faces) on 16 vCPUs (AMD EPYC), summing to 12 min.", "Our DFT code, r²SCAN relaxation in a fixed cell, 10 runs (cell with vacuum): from 33 s (40 atoms, 16 k-points, 5 steps) to 2.8 min (120 atoms, 4 k-points, 6 steps) on 16 vCPUs, summing to 16 min.", "Our DFT code, r²SCAN single point, 17 runs: from 11 s (40 atoms, 9 k-points, cell with vacuum) to 9.2 min (120 atoms, 30 k-points, cell with vacuum) on 16 vCPUs, summing to 29 min.", "Our DFT code, r²SCAN single point with band energies, 4 runs: from 46 s (40 atoms, 30 k-points, bands at 1 k-point) to 7.7 min (120 atoms, 10 k-points, bands at 13 k-points, cell with vacuum) on 16 vCPUs, summing to 15 min.", "Our DFT code, HSE06 single point with band energies (40 atoms, 12 k-points, bands at 7 k-points): 16 min on 32 vCPUs (Intel Xeon).", "Our DFT code, HSE06 single point, 3 runs (80 atoms, cell with vacuum): from 47 min (4 k-points) to 1.8 h (3 k-points) on 32 vCPUs (Intel Xeon), summing to 3.7 h.", "Our DFT code, HSE06 single point (40 atoms, 9 k-points, cell with vacuum): 11 min on 16 vCPUs (Intel Xeon).", "Together these used 150 vCPU-hours.", "These runs were for 5 cuts of its faces together."]}}